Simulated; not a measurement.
{"formula": "LiPbLaSe3", "space_group": "P2_1/m", "property": "refractive index and optical absorption", "method": {"name": "r²SCAN+rVV10 by independent particles, moved to HSE06's gap, without excitons, local fields, phonons or spin–orbit coupling", "program": "dft", "known_error": "In our tests on 54 crystals with direct gaps over 1.2 eV, it missed the refractive index measured below the gap by 3% on average, while Abbe numbers were about a quarter too high, and absorption near the edge was often only half the measured."}, "notes": ["If p, d or f levels of Pb form a band edge, spin–orbit coupling mixes them, which can brighten a weak or forbidden transition, though not one that parity forbids, and can shrink the spread between polarisations. r²SCAN+rVV10 misplaces the f levels of La, so the transitions from or to them are unreliable.", "The onsets share the error of HSE06's gap. In our tests on 150 semiconductors to which it gave 1 to 4 eV, HSE06 missed the measured gap by 0.3 eV on average, and was up to about 1 eV too narrow in ionic ones.", "Coordinates of k are in the reciprocal axes of the conventional cell."], "caution": "Some of these results are doubtful; see the notes after them.", "values": {"refractive_index_at_long_wavelengths": 2.81, "electronic_permittivity": 7.91, "refractive_index_at_589_nm": 3.15, "refractive_index_at_589_nm_by_polarisation": {"at 35° from a": 3.11, "along b": 3.12, "at 24° from c": 3.21}, "birefringence_at_long_wavelengths": 0.059, "birefringence_at_589_nm": 0.099, "abbe_number": null, "onset_of_direct_absorption_at_1_per_μm_eV": 2.58, "onset_above_band_gap_eV": 0.43, "onset_of_direct_absorption_at_10_per_μm_eV": 3.03, "direct_absorption_at_589_nm_per_μm": 0, "efficiency_of_an_ideal_solar_cell_0.5_μm_thick_by_direct_absorption_percent": 9.8}, "structure": {"cell": {"a": 8.867, "b": 4.124, "c": 9.072, "beta": 101.27}, "sites": [["Li", "2e", 0.0924, 0.25, 0.0905], ["Pb", "2e", 0.6565, 0.25, 0.6674], ["La", "2e", 0.1696, 0.25, 0.7232], ["Se", "2e", 0.095, 0.25, 0.3721], ["Se", "2e", 0.5961, 0.25, 0.3363], ["Se", "2e", 0.8018, 0.25, 0.0187]], "relaxed_in": "r²SCAN+rVV10", "starting_structure": "a calculated one from the Alexandria database"}, "ground_state": {"method": "r²SCAN+rVV10", "program": "dft", "energy_above_hull_meV_per_atom": 60, "magnetic_order": "none"}, "notes_on_the_results": {"notes": ["Every transition is moved up by 0.29 eV, which makes the least direct gap 2.31 eV, as in HSE06. The band gap in HSE06 is 2.15 eV, and without phonons nothing is absorbed between the two.", "The transition across r²SCAN+rVV10's least direct gap, at a point near k = (0.55, 0, −0.32), is weak: its Kane energy 2|p|²/m is 0.07 eV, as a mean over polarisations. The first transition at that point whose mean Kane energy is 1 eV or more lies 0.68 eV higher.", "Some polarisation reaches 1 per μm at 2.45 eV, and at 2.82 eV all of them do, a spread of 0.37 eV. The first polarisation lies at 8° from c and the last along b, 90° apart.", "Up to 9 eV, the mean ε₂, smoothed by 0.1 eV, has a peak of 17 at 4.5 eV.", "The mean index rises by 0.3627 from 656 to 486 nm, for an Abbe number of 5.9, which doesn't count, since the crystal absorbs at or near those wavelengths.", "Sunlight (AM1.5G) offers 11.6 mA/cm² above the band gap of 2.15 eV, of which a film 500 nm thick on a mirror, with no reflection at its front, absorbs 5.8 by direct transitions. With only the radiative loss of a perfect absorber with that gap, a film's efficiency would be 9.8%.", "Spin–orbit coupling, which is left out, narrows the least direct gap by 0.19 eV, and may move the onsets by as much.", "The remaining notes are on the crystal's structure and ground state.", "Spin–orbit coupling narrows the gap in r²SCAN+rVV10 little, if at all. In our tests on such compounds of Pb, Bi or Po, that gap was typically 20 to 30% narrower than HSE06's, which may itself be too wide."]}, "run_times": {"this_property": ["HSE06 single point with band energies (12 atoms, 36 k-points, bands at 6 k-points): 15 s on 16 vCPUs (AMD EPYC).", "r²SCAN+rVV10 single point with independent-particle optics (12 atoms, 48 k-points, 159 bands, k·p interpolation between the k-points): 2.1 min on 4 vCPUs (Intel Xeon).", "r²SCAN+rVV10 single point with independent-particle optics (12 atoms, 48 k-points, 1 k-point for the optics, 46 empty bands): 51 s on 4 vCPUs (Intel Xeon).", "Together these used 16 vCPU-minutes."]}}